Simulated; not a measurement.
{"formula": "AgCr2Se4", "space_group": "Fd-3m", "property": "magnetic moments under pressure", "method": {"name": "r²SCAN, from cells of slightly less and more volume with the shape and atoms relaxed, at 0 K", "program": "dft", "known_error": "In our tests of r²SCAN on three strongly magnetic metals, the net moment's fall with pressure was within 12% of the measured one in two of them, but three times too small in YFe₂, and in 29 crystals whose d ln m/d ln V was 1 or more, another meta-GGA found no magnetic order in half, and typically differed by a factor of two in the rest."}, "notes": ["The remaining notes are on the crystal's structure and ground state.", "Without a U, r²SCAN can turn an insulating sulfide or selenide with moments into a metal, as r²SCAN did GaV₄S₈ in our tests, though most such metals had no gap in HSE06 either.", "r²SCAN can give a metal moments that are too large, or that the real one lacks, and can choose the wrong order."], "values": {"log_moment_slope_with_log_volume": 0.63, "hydrostatic_bulk_modulus_GPa": 71.9}, "structure": {"origin_choice": 2, "cell": {"a": 10.673}, "sites": [["Ag", "8a", 0.125, 0.125, 0.125], ["Cr", "16d", 0.5, 0.5, 0.5], ["Se", "32e", 0.2634, 0.2634, 0.2634]], "relaxed_in": "r²SCAN", "starting_structure": "a calculated one, made by putting other elements into a structure from the Materials Project or the Crystallography Open Database and relaxing it with the learned potential PET-OMat"}, "ground_state": {"method": "r²SCAN", "program": "dft", "energy_above_hull_meV_per_atom": 0, "magnetic_order": "ferromagnetic"}, "notes_on_the_results": {"notes": ["With 2% less and more volume (steps of 0.02 in ln V), and the shape and atoms relaxed, in the same magnetic order, the pressure changes by +1.51 and −1.36 GPa, which is a bulk modulus of 71.9 GPa.", "The integral of the spin density's size, which is 1.07 μB per atom, changes by −1.25% when squeezed and by +1.28% when stretched, so d ln m/d ln V is 0.63. The net moment changes by 0.000 and −0.003 μB per formula unit."]}, "run_times": {"this_property": ["r²SCAN relaxation in a fixed cell, 3 runs (14 atoms, 7×7×7 k-mesh, spin-polarised): from 14 s (1 step) to 34 s (3 steps) on 16 vCPUs (AMD EPYC), summing to 72 s."]}}